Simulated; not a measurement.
{"formula": "Rh13Al2", "space_group": "P-1", "property": "orbital make-up of the electronic states", "method": {"name": "r²SCAN, with Löwdin's projections of the states", "program": "our DFT code", "known_error": "In our tests on 61 crystals, our DFT code and VASP agreed within 0.05 eV on a centre and 1 point on a share nine times in ten, but another choice of orbitals often changes a share by 10 to 60% of itself, and typically moves a centre by 0.1 eV, or by 0.3 for an early metal's d and 0.7 for a metal's p."}, "notes": ["Our DFT code projects the states on free atoms' orbitals, made orthogonal by Löwdin's method, and our own script averages over energy, so counts and shares are approximate.", "A shell's centre is the mean energy of the middle 80% of its filled states, over all its element's atoms, and its marks are the means around their 10% and 90% points. Its count includes its share of the bonds, so a formally empty shell has one too.", "Energies are from the Fermi level, and states are counted down to −12 eV, or −17 for Al 3p. A shell may have gaps between its marks, so its centre is a mean and needn't be a level. Weight in a distant band can pull a mark far out, and the centre too.", "Densities of states are of both spins, and are converged to about 5%, except beside narrow peaks and in dips. Those at the Fermi level are averaged over about 0.1 eV, so beside a steep edge they take in its tail.", "The rest of the states lies in shells that aren't named, such as most elements' outer s, or in no orbital, as between the atoms. Most metals' empty p shells aren't projected on, so their neighbours' counts and shares take in part of that weight."], "values": {"filled_shells": {"Rh 4d": {"electrons_per_atom": 8.2, "centre_eV": -3.0, "lower_mark_eV": -5.4, "upper_mark_eV": -0.7}, "Al 3p": {"electrons_per_atom": 2.1, "centre_eV": -4.04, "lower_mark_eV": -6.3, "upper_mark_eV": -1.2}}, "states_at_the_fermi_level_per_eV_per_atom": 1.0, "mean_states_per_eV_per_atom_in_ranges_from_the_fermi_level": {"−1.5 to 0 eV": 1.24, "−0.3 to 0 eV": 1.04, "0 to 0.3 eV": 1.02, "0 to 1.5 eV": 0.81}, "shares_at_the_fermi_level_percent": {"Rh 4d": 93, "Al 3p": 2, "the rest": 5}, "states_at_the_fermi_level_per_eV_per_atom_of_its_element": {"Rh 4d": 1.07, "Al 3p": 0.13}}, "structure": {"cell": {"a": 4.646, "b": 5.983, "c": 8.081, "alpha": 72.78, "beta": 73.52, "gamma": 82.9}, "sites": [["Rh", "1a", 0, 0, 0], ["Rh", "2i", 0.0687, 0.4049, 0.7332], ["Rh", "2i", 0.1393, 0.8022, 0.4684], ["Rh", "2i", 0.2018, 0.1987, 0.2008], ["Rh", "2i", 0.2647, 0.5972, 0.9333], ["Rh", "2i", 0.4007, 0.396, 0.4016], ["Rh", "2i", 0.4639, 0.8038, 0.132], ["Al", "2i", 0.3233, 0.0014, 0.6747]], "relaxed_in": "r²SCAN", "starting_structure": "a calculated one from the Alexandria database"}, "ground_state": {"method": "r²SCAN", "program": "our DFT code", "energy_above_hull_meV_per_atom": 53, "magnetic_order": "none"}, "notes_on_the_results": {"notes": ["Within 1.5 eV of the Fermi level the density of states, per eV and atom and averaged over about 0.1 eV, is highest (1.39) at −1.40 eV. Within 1.5 eV of the Fermi level it is lowest (0.29) at +1.45 eV."]}, "run_times": {"this_property": ["Our DFT code, r²SCAN single point with density of states (15 atoms, 240 k-points, 1,620-point k-mesh for the density of states): 3.4 min on 16 vCPUs (Intel Xeon)."]}}